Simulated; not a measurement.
{"formula": "NiZn5", "space_group": "Amm2", "property": "electric field gradients and quadrupole couplings", "method": {"name": "r²SCAN", "program": "dft", "known_error": "In our tests on 74 crystals, 83 quadrupole couplings of various elements lay typically 10% from the measured ones, and within 25% four times in five, though small ones can be far off."}, "notes": ["The gradients are for atoms at rest. Vzz is the tensor's principal value of largest size. A coupling is the size of eQVzz/h, for the isotope's tabulated quadrupole moment Q (Stone, IAEA, INDC(NDS)-0833, 2021). A site's number counts its element's sites in the structure's order."], "caution": "Some of these results are doubtful; see the notes after them.", "structure": {"cell": {"a": 4.193, "b": 2.687, "c": 14.035}, "sites": [["Ni", "2a", 0, 0, 0], ["Zn", "2a", 0, 0, 0.3429], ["Zn", "2a", 0, 0, 0.6564], ["Zn", "2b", 0.5, 0, 0.1063], ["Zn", "2b", 0.5, 0, 0.4494], ["Zn", "2b", 0.5, 0, 0.7759]], "relaxed_in": "r²SCAN", "starting_structure": "a calculated one from the Alexandria database"}, "values": {"sites": {"Ni": {"Vzz_1e21_V_per_m2": null}, "Zn1": {"Vzz_1e21_V_per_m2": -1.41, "asymmetry": 0.47, "Vzz_axis": "along c", "isotope": "67Zn", "quadrupole_coupling_size_MHz": 4.15, "highest_NQR_line_MHz": 1.2}, "Zn2": {"Vzz_1e21_V_per_m2": -0.5, "asymmetry": 0.12, "Vzz_axis": "along c", "isotope": "67Zn", "quadrupole_coupling_size_MHz": 1.47, "highest_NQR_line_MHz": 0.44}, "Zn3": {"Vzz_1e21_V_per_m2": 2.76, "asymmetry": 0.93, "Vzz_axis": "along b (towards a neighbouring Zn)", "isotope": "67Zn", "quadrupole_coupling_size_MHz": 8.13, "highest_NQR_line_MHz": 2.18}, "Zn4": {"Vzz_1e21_V_per_m2": -3.88, "asymmetry": 0.64, "Vzz_axis": "along a", "isotope": "67Zn", "quadrupole_coupling_size_MHz": 11.4, "highest_NQR_line_MHz": 3.22}, "Zn5": {"Vzz_1e21_V_per_m2": 0.45, "asymmetry": 0.19, "Vzz_axis": "along c", "isotope": "67Zn", "quadrupole_coupling_size_MHz": 1.31, "highest_NQR_line_MHz": 0.391}}}, "ground_state": {"method": "r²SCAN", "program": "dft", "energy_above_hull_meV_per_atom": 74, "magnetic_order": "none"}, "notes_on_the_results": {"notes": ["In 10²¹ V/m², Vzz comes out as −0.69 (asymmetry 0.92) at Ni. That isn't given as a value, since it changes much with the k-points.", "At Zn2, a coarser mesh of k-points changes the gradient by 9%.", "At Zn5, a coarser mesh of k-points changes the gradient by 23%.", "Where the asymmetry is near 1, Vzz's sign and axis say little.", "The remaining notes are on the crystal's structure and ground state.", "Another structure of this formula, one from Alexandria in space group P-62m, lies 16 meV per atom below the crystal."]}, "run_times": {"this_property": ["r²SCAN single point with electric field gradients (6 atoms, 5,040 k-points): 42 s on 16 vCPUs (Intel Xeon).", "r²SCAN single point with electric field gradients (6 atoms, 2,496 k-points): 71 s on 4 vCPUs (Intel Xeon).", "Together these used 16 vCPU-minutes."]}}